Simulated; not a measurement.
{"formula": "Y3MnRh8", "space_group": "R3m", "property": "electric field gradients and quadrupole couplings", "method": {"name": "r²SCAN", "program": "dft", "known_error": "In our tests on 74 crystals, none a known magnet or with a U, 83 quadrupole couplings lay typically 10% from the measured ones, but small ones can be far off, and in four salts with nearly degenerate d orbitals Fe's Mössbauer splittings were mostly 1.6 to 3 times too large."}, "notes": ["The gradients are for atoms at rest. Vzz is the tensor's principal value of largest size. A coupling is the size of eQVzz/h, for the isotope's tabulated quadrupole moment Q (Stone, IAEA, INDC(NDS)-0833, 2021). A site's number counts its element's sites in the structure's order.", "The remaining notes are on the crystal's structure and ground state.", "r²SCAN can give a metal moments that are too large, or that the real one lacks, and can choose the wrong order."], "caution": "The crystal's structure or ground state is in some doubt; see the notes after the results.", "values": {"sites": {"Y1": {"Vzz_1e21_V_per_m2": 1.41, "asymmetry": 0.12}, "Y2": {"Vzz_1e21_V_per_m2": 0.31, "asymmetry": 0.01}, "Y3": {"Vzz_1e21_V_per_m2": 0.29, "asymmetry": 0.02}, "Mn": {"Vzz_1e21_V_per_m2": -0.81, "asymmetry": 0.26, "Vzz_axis": "towards a neighbouring Y", "isotope": "55Mn", "quadrupole_coupling_size_MHz": 6.42, "highest_NQR_line_MHz": 1.9}, "Rh1": {"Vzz_1e21_V_per_m2": -2.21, "asymmetry": 0.08}, "Rh2": {"Vzz_1e21_V_per_m2": -4.7, "asymmetry": 0.0}, "Rh3": {"Vzz_1e21_V_per_m2": -4.25, "asymmetry": 0.31}, "Rh4": {"Vzz_1e21_V_per_m2": -3.93, "asymmetry": 0.33}}}, "structure": {"cell": {"a": 5.252, "c": 25.719}, "sites": [["Y", "3a", 0, 0, 0], ["Y", "3a", 0, 0, 0.1282], ["Y", "3a", 0, 0, 0.5099], ["Mn", "3a", 0, 0, 0.6329], ["Rh", "3a", 0, 0, 0.3161], ["Rh", "3a", 0, 0, 0.8163], ["Rh", "9b", 0.1671, 0.8329, 0.3987], ["Rh", "9b", 0.167, 0.833, 0.9008]], "relaxed_in": "r²SCAN", "starting_structure": "a calculated one from the Alexandria database"}, "ground_state": {"method": "r²SCAN", "program": "dft", "energy_above_hull_meV_per_atom": 37, "magnetic_order": "antiferromagnetic"}, "notes_on_the_results": {"notes": ["By Löwdin's projections, Mn's d orbitals hold 5.36 electrons, and dxy + dx²−y² − (dxz + dyz)/2 − dz² is −0.01, with z along the axis of Vzz. These counts move charge from anions to cations, so they compare only between sites with like neighbours, and to about 0.03 electron. A positive imbalance makes Vzz more positive, but uneven p orbitals, which aren't counted, often outweigh it.", "At Y1, Y2, Y3, Rh1, Rh2, Rh3 and Rh4, a coarser mesh of k-points may change the gradient by up to a quarter, or by 0.04 × 10²¹ V/m² where it is small.", "The gradients are those of the magnetic state, whose order, uneven filling of the orbitals or slight distortion can give a site a gradient or an asymmetry that the structure's symmetry forbids. Where it makes a site's atoms differ, the largest is given. Vzz runs from −3.93 to −3.81 at Rh4. An NQR line leaves out the hyperfine field of that order, which would split it.", "The remaining notes are on the crystal's structure and ground state.", "A non-collinear magnetic order, of which none was calculated, is likely to be lower.", "In its magnetic order, a distortion shifts atoms by up to 0.01 Å, which is averaged out in the structure that is given."]}, "run_times": {"this_property": ["r²SCAN single point with electric field gradients, 2 runs (24 atoms, spin-polarised): 3.0 min (240 k-points) and 5.5 min (432 k-points) on 16 vCPUs (Intel Xeon).", "r²SCAN single point (24 atoms, 256 k-points, spin-polarised): 2.4 min on 16 vCPUs (AMD EPYC).", "Together these used 2.9 vCPU-hours."]}}